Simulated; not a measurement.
{"formula": "Nb7B4C4", "space_group": "Immm", "property": "surface energy and work function", "of": {"face": "(0 0 1)", "termination": "NbC, with NbC at 2.18 Å and Nb at 4.30 Å beneath it as cut"}, "method": {"name": "r²SCAN on a slab", "program": "dft", "known_error": "In our r²SCAN tests, work functions were 0.2 eV too low on average and up to 0.7 (37 faces of 16 crystals), and five elements' mean surface energies within 21% of measurement; compounds' are untested."}, "notes": ["The surface stress is rough: in our test on one face of a metal, it went from 0.8 to 1.9 N/m with the mesh and the thickness.", "The cut breaks 39.4 Nb–Nb (3.23 Å) and 19.7 Nb–C (2.28 Å) bonds per nm², for the two new faces together.", "The slab is bare and stoichiometric. A learned potential (PET-OMat) chose its cut and starting positions, from which r²SCAN relaxed it. A reconstruction may have been missed, and no other thickness was tried."], "values": {"surface_energy_J_per_m2": 1.54, "work_function_eV": 3.15, "tensile_surface_stress_averaged_over_directions_N_per_m": 2.8, "outer_atoms_move_out_from_slab_middle_A": {"C": -0.01, "Nb": -0.11}}, "structure": {"cell": {"a": 3.148, "b": 3.225, "c": 32.293}, "sites": [["Nb", "2a", 0, 0, 0], ["Nb", "4j", 0.5, 0, 0.0816], ["Nb", "4j", 0.5, 0, 0.2142], ["Nb", "4j", 0.5, 0, 0.3527], ["B", "4i", 0, 0, 0.4717], ["B", "4j", 0.5, 0, 0.4424], ["C", "4j", 0.5, 0, 0.1473], ["C", "4j", 0.5, 0, 0.2848]], "relaxed_in": "r²SCAN", "starting_structure": "a measured one from the Crystallography Open Database", "slab": {"atoms": 15, "thickness_A": 16.1, "surface_cell": {"a": 3.15, "b": 3.23, "gamma": 90.0}}}, "ground_state": {"method": "r²SCAN", "program": "dft", "energy_above_hull_meV_per_atom": 0, "magnetic_order": "none"}, "run_times": {"this_property": ["The learned potential PET-OMat, first guess at the structure, which DFT may not use (15 atoms): 10 s on 4 vCPUs (AMD EPYC).", "The learned potential PET-OMat, screening and relaxations of candidate slabs, 3 runs (at most 112 atoms): from 33 s (1 face) to 2.1 min (16 faces) on 16 vCPUs, summing to 3.2 min.", "r²SCAN relaxation in a fixed cell, 3 runs (cell with vacuum): from 9 s (15 atoms, 144 k-points, 5 steps) to 2.0 min (60 atoms, 36 k-points, 7 steps) on 16 vCPUs (AMD EPYC), summing to 4.1 min.", "r²SCAN single point, 2 runs (15 atoms): 33 s (306 k-points, cell with vacuum) and 3.7 min (1,530 k-points) on 4 vCPUs (Intel Xeon).", "r²SCAN single point, 4 runs: from 40 s (15 atoms, 1,428 k-points) to 92 s (60 atoms, 68 k-points, cell with vacuum) on 16 vCPUs (AMD EPYC), summing to 4.3 min.", "Together these used 3.4 vCPU-hours.", "These runs were for 3 cuts of its faces together."]}}